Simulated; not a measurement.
{"material": "amorphous P₁O₂.₁₄N₀.₂₄ on monolayer WS₂", "family": "amorphous insulators on monolayer channels", "design": {"channel": "WS2", "host": "P", "guest": null, "share": 0.1, "nitrogen": 0.1}, "what": "one periodic stack of amorphous P₁O₂.₁₄N₀.₂₄ and monolayer WS₂, with two interfaces", "formula": "W12H8N9O83P37S24", "method": "A stack is periodic, with one perfect trigonal prismatic sheet of 12 formula units between the two faces of a film of the insulator. The film was melted and quenched alone by the learned potential PET-MAD, with every mass set to 25 u, and four hydrogens on each face, which extra anions balance (two H₂O in an oxide). Restraints kept it within 21 Å, the anions apart, and each hydrogen on an anion near its face. That potential, with D3's dispersion, laid the sheet on the film and set the stack's height. Then r²SCAN+rVV10 relaxed its atoms for up to about eight steps at Γ, and r²SCAN at one other k-point lined up the sheet and the film's middle by the potentials at their atoms. The insulator's edges are medians over 4 cells of the glass alone, which PET-MAD quenched and r²SCAN relaxed. They are from PBE0 with 1/ε∞ of exact exchange, in one snapshot of PET-MAD's zero-point and 300 K vibrations. The sheet is cut from the 2H crystal, as r²SCAN+rVV10 relaxes that. Its edges are the free sheet's in HSE06, each moved as spin–orbit coupling moves r²SCAN's. The code is our DFT code, but for the crystal, the spin–orbit shifts and the glass's ε∞, which are VASP's.", "check_against_measurements": {"summary": "This method failed its check, against 20 barriers for holes by photoemission on MoS₂ and WS₂ of one or more layers. A change of insulator was 1.31 eV off (root mean square), where 0.5 was allowed and predicting no change gives 1.28. The values were 1.0 eV off, and the worst, one each of TiO₂ and ZnO, 2.5 eV. Three changes of channel on silica were 0.95 eV off, against 0.57. Six conduction edges by internal photoemission were from 0.4 eV too low to 1.4 eV too high. These figures are from before hydrogen was tethered to the anions in the melt. The channel's gap, which the barrier for electrons subtracts, is unchecked, as are the density, the permittivity and the bonds.", "properties": {}}, "caveats": ["The barriers rest on the dipoles of the film's faces, which the potential and the assumed amount of hydrogen set, and the standard errors leave that out. The potential feels no long-range field, and nothing keeps a film unpolarised. So a stack's barriers are for the film's middle, between faces whose own can differ by 2 eV. An insulator that is grown on a sheet may meet it quite differently, and its screening of the sheet's gap isn't included.", "A stack has a gap if r²SCAN gives it over 0.3 eV at its one k-point. The others are averaged in, and the mean is unsound if they are the majority.", "By our own rule, a cell is partly crystallised if its cations' strongest Bragg peak is over half a perfect crystal's. Glassy ones have 0.15 to 0.4 of it, and some lie between.", "The hybrid's gaps of these glasses can miss those of real films by about 2 eV either way. Silica's is 9.9 eV against a measured 8.9 (Afanas'ev and Stesmans, 2000).", "The quick quench leaves defects in some films, such as molecules of water, or silicon with under four anions."], "this_stack": {"electron_barrier_ev": null, "hole_barrier_ev": null, "r2scan_gap_at_one_k_point_ev": 0.084}, "mean_of_all_stacks": {"electron_barrier_ev": null, "hole_barrier_ev": null, "percent_with_a_gap": 43.75}, "partly_crystallised": false, "strongest_bragg_peak_of_the_cations": 0.307, "closest_pair_across_without_hydrogen": {"atoms": "S–O", "angstrom": 2.79}, "hydrogens_on_no_anion": 0, "oxygens_with_two_or_more_hydrogens": 1, "quench_ps": 15.0, "structure_from_learned_potential": {"lattice_angstrom": [[10.97, 0.0, 0.0], [-5.485, 9.5, 0.0], [0.0, 0.0, 26.337]], "sites_fractional": [["W", 0.1563, 0.6685, 0.0524], ["S", 0.8234, 0.3354, 0.9939], ["S", 0.8253, 0.3369, 0.1129], ["W", 0.323, 0.0025, 0.0527], ["S", 0.9898, 0.6691, 0.9934], ["S", 0.9916, 0.6694, 0.1129], ["W", 0.1571, 0.1691, 0.053], ["S", 0.8233, 0.8361, 0.9943], ["S", 0.823, 0.8356, 0.1133], ["W", 0.324, 0.5025, 0.0526], ["S", 0.99, 0.1686, 0.9941], ["S", 0.9918, 0.1701, 0.1131], ["W", 0.4905, 0.8361, 0.0528], ["S", 0.1571, 0.5017, 0.9932], ["S", 0.1586, 0.5035, 0.1122], ["W", 0.4913, 0.3362, 0.0531], ["S", 0.1546, 0.0011, 0.9944], ["S", 0.1568, 0.0031, 0.112], ["W", 0.6574, 0.6687, 0.0534], ["S", 0.3245, 0.3351, 0.9933], ["S", 0.3243, 0.3369, 0.1116], ["W", 0.8239, 0.0028, 0.054], ["S", 0.4916, 0.6692, 0.9937], ["S", 0.4899, 0.6697, 0.1119], ["W", 0.6581, 0.17, 0.0541], ["S", 0.3241, 0.8367, 0.993], ["S", 0.3226, 0.8355, 0.1112], ["W", 0.8247, 0.5029, 0.0533], ["S", 0.4929, 0.17, 0.9945], ["S", 0.4891, 0.1689, 0.1124], ["W", 0.9895, 0.8347, 0.0535], ["S", 0.6578, 0.5027, 0.9938], ["S", 0.6572, 0.5022, 0.1125], ["W", 0.9908, 0.3363, 0.0532], ["S", 0.6588, 0.0045, 0.9947], ["S", 0.6559, 0.0018, 0.1129], ["P", 0.2835, 0.1091, 0.2328], ["O", 0.9938, 0.7498, 0.7424], ["P", 0.0612, 0.8475, 0.3899], ["O", 0.2611, 0.0964, 0.7244], ["O", 0.0393, 0.2852, 0.3938], ["P", 0.2426, 0.1662, 0.7734], ["O", 0.6543, 0.7126, 0.2763], ["O", 0.1939, 0.963, 0.6167], ["N", 0.772, 0.0849, 0.408], ["O", 0.5444, 0.0727, 0.2821], ["O", 0.7536, 0.978, 0.6494], ["O", 0.1815, 0.5295, 0.8114], ["O", 0.3147, 0.6271, 0.6679], ["O", 0.2052, 0.5336, 0.5817], ["P", 0.2376, 0.121, 0.5995], ["P", 0.9192, 0.5839, 0.3295], ["P", 0.4885, 0.9038, 0.8377], ["P", 0.5802, 0.2217, 0.2608], ["P", 0.0435, 0.2555, 0.7429], ["O", 0.2025, 0.7393, 0.6165], ["O", 0.0904, 0.5797, 0.5027], ["N", 0.4778, 0.0982, 0.757], ["O", 0.1757, 0.3937, 0.5018], ["O", 0.7363, 0.7872, 0.8357], ["O", 0.1986, 0.0351, 0.285], ["P", 0.6653, 0.9232, 0.409], ["O", 0.3087, 0.41, 0.3887], ["O", 0.7009, 0.6401, 0.5049], ["N", 0.9573, 0.2913, 0.7777], ["O", 0.4034, 0.5725, 0.7653], ["O", 0.9494, 0.7048, 0.6235], ["P", 0.4653, 0.5154, 0.3782], ["O", 0.4095, 0.5888, 0.8608], ["P", 0.922, 0.4679, 0.5025], ["O", 0.5134, 0.8593, 0.413], ["O", 0.9394, 0.3094, 0.2579], ["O", 0.5165, 0.8413, 0.2976], ["O", 0.7516, 0.5929, 0.7837], ["O", 0.4707, 0.6627, 0.4987], ["O", 0.4409, 0.8863, 0.2145], ["O", 0.9513, 0.3773, 0.5441], ["P", 0.6322, 0.3771, 0.3604], ["P", 0.2706, 0.9984, 0.8679], ["N", 0.7025, 0.1076, 0.7142], ["N", 0.7211, 0.8372, 0.4526], ["P", 0.7649, 0.8635, 0.6176], ["O", 0.9755, 0.0436, 0.436], ["O", 0.9063, 0.426, 0.8506], ["O", 0.6154, 0.0093, 0.8053], ["P", 0.7456, 0.6584, 0.8388], ["O", 0.6497, 0.2395, 0.5915], ["P", 0.5042, 0.1445, 0.6038], ["P", 0.8017, 0.6323, 0.6381], ["O", 0.7041, 0.8592, 0.3569], ["O", 0.0951, 0.1526, 0.7718], ["P", 0.0788, 0.0511, 0.3109], ["P", 0.1578, 0.3217, 0.3564], ["P", 0.1214, 0.4656, 0.5327], ["O", 0.0142, 0.9171, 0.3472], ["O", 0.4821, 0.5008, 0.2045], ["O", 0.3191, 0.1007, 0.9093], ["P", 0.6323, 0.1231, 0.7623], ["N", 0.5634, 0.8749, 0.8848], ["O", 0.1312, 0.5715, 0.2472], ["P", 0.6879, 0.504, 0.5416], ["O", 0.8994, 0.487, 0.7555], ["O", 0.4695, 0.1737, 0.6646], ["O", 0.9334, 0.9473, 0.6037], ["P", 0.0623, 0.4492, 0.2805], ["O", 0.1707, 0.1849, 0.3474], ["P", 0.3548, 0.4433, 0.7302], ["P", 0.5988, 0.7658, 0.315], ["O", 0.6795, 0.8235, 0.5721], ["O", 0.3501, 0.3255, 0.773], ["O", 0.469, 0.6342, 0.3458], ["O", 0.5814, 0.3795, 0.5154], ["P", 0.8853, 0.3772, 0.7985], ["O", 0.209, 0.1993, 0.6373], ["O", 0.8512, 0.5436, 0.5286], ["O", 0.6137, 0.5304, 0.8629], ["P", 0.8682, 0.6115, 0.7436], ["O", 0.8928, 0.6361, 0.2828], ["N", 0.4345, 0.9785, 0.5997], ["O", 0.5694, 0.2756, 0.4005], ["P", 0.7931, 0.0333, 0.7063], ["O", 0.198, 0.9322, 0.4125], ["O", 0.3907, 0.183, 0.5784], ["O", 0.7746, 0.5558, 0.6933], ["O", 0.9762, 0.4796, 0.328], ["O", 0.6718, 0.2682, 0.2164], ["O", 0.7932, 0.9333, 0.7424], ["P", 0.9796, 0.0233, 0.5512], ["P", 0.5997, 0.6787, 0.4785], ["O", 0.8698, 0.6678, 0.8704], ["O", 0.5348, 0.448, 0.3454], ["N", 0.1637, 0.4056, 0.3094], ["O", 0.9275, 0.7943, 0.428], ["O", 0.7556, 0.7509, 0.6553], ["O", 0.7156, 0.2647, 0.7916], ["O", 0.6544, 0.3274, 0.3066], ["O", 0.8627, 0.3999, 0.4538], ["P", 0.3906, 0.0733, 0.709], ["P", 0.2894, 0.8938, 0.6263], ["P", 0.8916, 0.8978, 0.4571], ["O", 0.9366, 0.8924, 0.5129], ["P", 0.5643, 0.954, 0.2515], ["P", 0.1855, 0.5846, 0.6388], ["O", 0.3924, 0.7727, 0.8053], ["O", 0.2305, 0.1942, 0.2093], ["O", 0.2622, 0.0956, 0.8187], ["O", 0.5553, 0.5706, 0.4257], ["P", 0.9101, 0.1847, 0.4394], ["O", 0.9237, 0.1135, 0.5379], ["O", 0.4423, 0.4524, 0.688], ["O", 0.7838, 0.5088, 0.3675], ["N", 0.6841, 0.5346, 0.599], ["O", 0.7052, 0.0007, 0.2329], ["O", 0.9601, 0.1625, 0.6968], ["O", 0.437, 0.2191, 0.2585], ["O", 0.029, 0.7011, 0.3679], ["O", 0.4074, 0.9798, 0.8535], ["O", 0.1429, 0.8608, 0.8647], ["O", 0.2972, 0.9977, 0.2059], ["O", 0.9725, 0.06, 0.2817], ["O", 0.1449, 0.0889, 0.5498], ["O", 0.0406, 0.4951, 0.6559], ["O", 0.1881, 0.3722, 0.7207], ["O", 0.3116, 0.9187, 0.6878], ["P", 0.3334, 0.6009, 0.8163], ["H", 0.541, 0.5727, 0.2289], ["H", 0.392, 0.4425, 0.2203], ["H", 0.8683, 0.3157, 0.2376], ["H", 0.3718, 0.9253, 0.2134], ["H", 0.6403, 0.8542, 0.8707], ["H", 0.4964, 0.7901, 0.906], ["H", 0.5313, 0.546, 0.8625], ["H", 0.9672, 0.7415, 0.8628]]}, "structure_after_r2scan": {"lattice_angstrom": [[10.97, 0.0, 0.0], [-5.485, 9.5, 0.0], [0.0, 0.0, 26.337]], "sites_fractional": [["W", 0.1563, 0.682, 0.0508], ["S", 0.8221, 0.3512, 0.9923], ["S", 0.8237, 0.3527, 0.111], ["W", 0.3248, 0.0209, 0.0512], ["S", 0.9905, 0.686, 0.992], ["S", 0.9916, 0.6853, 0.1109], ["W", 0.1563, 0.1824, 0.0513], ["S", 0.8216, 0.8512, 0.9927], ["S", 0.8217, 0.8508, 0.1117], ["W", 0.3253, 0.5195, 0.0514], ["S", 0.9894, 0.1846, 0.9924], ["S", 0.9914, 0.1861, 0.1113], ["W", 0.488, 0.8514, 0.0514], ["S", 0.1564, 0.5163, 0.9916], ["S", 0.1568, 0.5177, 0.1107], ["W", 0.4879, 0.3519, 0.0516], ["S", 0.1542, 0.0157, 0.9927], ["S", 0.1561, 0.0175, 0.1108], ["W", 0.6563, 0.6818, 0.052], ["S", 0.3227, 0.351, 0.9916], ["S", 0.3218, 0.3513, 0.1103], ["W", 0.8248, 0.0201, 0.0524], ["S", 0.4912, 0.6849, 0.9924], ["S", 0.4899, 0.685, 0.111], ["W", 0.6569, 0.1831, 0.0524], ["S", 0.3229, 0.8523, 0.9915], ["S", 0.3211, 0.8508, 0.1095], ["W", 0.826, 0.5209, 0.0513], ["S", 0.4924, 0.1865, 0.9928], ["S", 0.4896, 0.1856, 0.1111], ["W", 0.9869, 0.8509, 0.052], ["S", 0.6569, 0.5175, 0.9921], ["S", 0.6571, 0.5166, 0.111], ["W", 0.9879, 0.3515, 0.0515], ["S", 0.6577, 0.0188, 0.993], ["S", 0.6555, 0.0168, 0.1114], ["P", 0.2978, 0.1092, 0.2338], ["O", 0.9866, 0.7544, 0.7458], ["P", 0.0761, 0.8431, 0.3901], ["O", 0.2508, 0.097, 0.7241], ["O", 0.0567, 0.2748, 0.3922], ["P", 0.2251, 0.1579, 0.774], ["O", 0.6664, 0.6978, 0.2736], ["O", 0.1869, 0.9617, 0.6161], ["N", 0.7883, 0.0757, 0.4045], ["O", 0.5551, 0.0584, 0.2818], ["O", 0.7412, 0.9744, 0.6499], ["O", 0.1697, 0.538, 0.8082], ["O", 0.3113, 0.6312, 0.6719], ["O", 0.2051, 0.5326, 0.5862], ["P", 0.2317, 0.1209, 0.5999], ["P", 0.9363, 0.5791, 0.3299], ["P", 0.4777, 0.9049, 0.8376], ["P", 0.5878, 0.2085, 0.2626], ["P", 0.0304, 0.2512, 0.7431], ["O", 0.1982, 0.7393, 0.6181], ["O", 0.0954, 0.5782, 0.5061], ["N", 0.4669, 0.1007, 0.7585], ["O", 0.1851, 0.3943, 0.5073], ["O", 0.7287, 0.7874, 0.8375], ["O", 0.1971, 0.0171, 0.2808], ["P", 0.6785, 0.9145, 0.4048], ["O", 0.3243, 0.3985, 0.3867], ["O", 0.708, 0.6378, 0.506], ["N", 0.9472, 0.2892, 0.7788], ["O", 0.3933, 0.5671, 0.7674], ["O", 0.9472, 0.7105, 0.6269], ["P", 0.481, 0.5049, 0.3765], ["O", 0.3893, 0.5882, 0.8621], ["P", 0.9264, 0.4665, 0.5055], ["O", 0.527, 0.8537, 0.4081], ["O", 0.9518, 0.3039, 0.2584], ["O", 0.526, 0.825, 0.294], ["O", 0.745, 0.5917, 0.7868], ["O", 0.4779, 0.6581, 0.4935], ["O", 0.4387, 0.8719, 0.2144], ["O", 0.9553, 0.3733, 0.5459], ["P", 0.6497, 0.368, 0.3609], ["P", 0.2598, 0.9996, 0.8697], ["N", 0.687, 0.1036, 0.7144], ["N", 0.7323, 0.8288, 0.4496], ["P", 0.757, 0.8622, 0.6184], ["O", 0.989, 0.0381, 0.4371], ["O", 0.8944, 0.4196, 0.8526], ["O", 0.6072, 0.0155, 0.8074], ["P", 0.7341, 0.6566, 0.8413], ["O", 0.6443, 0.2399, 0.5939], ["P", 0.4979, 0.1455, 0.6051], ["P", 0.7986, 0.6352, 0.6411], ["O", 0.7162, 0.848, 0.3533], ["O", 0.0779, 0.1446, 0.7707], ["P", 0.0852, 0.0401, 0.3098], ["P", 0.1741, 0.313, 0.3542], ["P", 0.1259, 0.4646, 0.5364], ["O", 0.0245, 0.9095, 0.3476], ["O", 0.4841, 0.49, 0.2008], ["O", 0.3219, 0.116, 0.9059], ["P", 0.6218, 0.1253, 0.763], ["N", 0.5479, 0.8735, 0.8858], ["O", 0.144, 0.565, 0.246], ["P", 0.6921, 0.5023, 0.5437], ["O", 0.8978, 0.4923, 0.7583], ["O", 0.46, 0.1749, 0.6654], ["O", 0.9258, 0.9496, 0.6044], ["P", 0.0774, 0.4441, 0.28], ["O", 0.1866, 0.1763, 0.344], ["P", 0.3426, 0.4363, 0.7332], ["P", 0.6108, 0.7524, 0.3117], ["O", 0.6724, 0.8171, 0.5727], ["O", 0.3316, 0.3173, 0.7772], ["O", 0.483, 0.6223, 0.3438], ["O", 0.5852, 0.3783, 0.5175], ["P", 0.8771, 0.3766, 0.7998], ["O", 0.2032, 0.1982, 0.638], ["O", 0.8555, 0.54, 0.5336], ["O", 0.5984, 0.5293, 0.8638], ["P", 0.8632, 0.6145, 0.7469], ["O", 0.9095, 0.6317, 0.2833], ["N", 0.4291, 0.9792, 0.6014], ["O", 0.5881, 0.2705, 0.4023], ["P", 0.7804, 0.0323, 0.7067], ["O", 0.2145, 0.9311, 0.411], ["O", 0.3844, 0.1825, 0.5784], ["O", 0.7708, 0.5589, 0.696], ["O", 0.9955, 0.4765, 0.3283], ["O", 0.6698, 0.2555, 0.2159], ["O", 0.7832, 0.9343, 0.7432], ["P", 0.9717, 0.0173, 0.5507], ["P", 0.6082, 0.6717, 0.476], ["O", 0.8535, 0.6617, 0.8749], ["O", 0.5511, 0.4369, 0.3444], ["N", 0.1796, 0.3998, 0.3081], ["O", 0.9452, 0.7908, 0.4298], ["O", 0.7499, 0.7517, 0.6569], ["O", 0.7073, 0.2691, 0.7904], ["O", 0.6701, 0.3123, 0.3081], ["O", 0.8677, 0.4056, 0.4561], ["P", 0.3812, 0.075, 0.7098], ["P", 0.2835, 0.8944, 0.6276], ["P", 0.9022, 0.8911, 0.4573], ["O", 0.9382, 0.8843, 0.5143], ["P", 0.5682, 0.9391, 0.2488], ["P", 0.1831, 0.5874, 0.6419], ["O", 0.3896, 0.7753, 0.8035], ["O", 0.2529, 0.2041, 0.2128], ["O", 0.2342, 0.0753, 0.8174], ["O", 0.5699, 0.5616, 0.4242], ["P", 0.9233, 0.1766, 0.4368], ["O", 0.9093, 0.0982, 0.5326], ["O", 0.4313, 0.442, 0.692], ["O", 0.8001, 0.5018, 0.367], ["N", 0.685, 0.5353, 0.601], ["O", 0.7063, 0.9848, 0.2274], ["O", 0.9464, 0.1626, 0.6963], ["O", 0.4438, 0.2054, 0.2661], ["O", 0.0439, 0.6965, 0.3688], ["O", 0.3883, 0.9716, 0.8523], ["O", 0.1317, 0.8625, 0.8744], ["O", 0.3179, 0.0074, 0.2029], ["O", 0.9754, 0.0499, 0.2833], ["O", 0.1376, 0.0906, 0.5504], ["O", 0.0384, 0.4966, 0.6591], ["O", 0.177, 0.3687, 0.7222], ["O", 0.3032, 0.9197, 0.6889], ["P", 0.3205, 0.6027, 0.8157], ["H", 0.5418, 0.5554, 0.2271], ["H", 0.3994, 0.4158, 0.2163], ["H", 0.8844, 0.3131, 0.2371], ["H", 0.3791, 0.9212, 0.212], ["H", 0.6284, 0.8574, 0.8725], ["H", 0.4774, 0.7811, 0.9028], ["H", 0.5173, 0.5463, 0.8629], ["H", 0.9513, 0.7366, 0.8688]]}, "definitions": "The barrier for holes is the channel's valence edge less the insulator's, and that for electrons is the insulator's conduction edge less the channel's. By our own rule, the glass's valence edge passes over one filled level for every 20 anions, which in oxides usually puts it 0.2 to 0.7 eV under the highest, and with nitrogen can put it further. Its conduction edge passes over up to as many empty levels that are spread over fewer than ten atoms.", "notes_on_the_results": {"why_null": "Most of this design's stacks have no gap, so charge can cross their interfaces and pin the line-up. The mean barriers are left null, as are those of each stack with no gap."}, "run_times": ["r²SCAN and HSE06 on the channel in our DFT code, 2 runs (3 to 12 atoms): 22 to 28 s each on 16 vCPUs (AMD EPYC, Intel Xeon).", "melt, quench and vibrations of the glass with PET-MAD, 6 runs (115 atoms): 1,892 to 2,780 s each on 4 vCPUs (AMD EPYC).", "r²SCAN relaxation of the glass in our DFT code, 4 runs (115 atoms): 360 to 850 s each on 16 vCPUs (AMD EPYC, Intel Xeon).", "levels of the glass in our DFT code, once with HSE06 and twice with dielectric-dependent PBE0, 4 runs (115 atoms): 270 to 405 s each on 16 vCPUs (AMD EPYC).", "r²SCAN relaxation of the glass in our DFT code, with no result, 2 runs: 661 to 1,967 s each on 16 vCPUs (AMD EPYC).", "melt and quench of the film with PET-MAD, 16 runs (137 atoms): 954 to 2,561 s each on 4 vCPUs (AMD EPYC, Intel Xeon).", "relaxation of the sheet on the film with PET-MAD and D3, 16 runs (173 atoms): 258 to 877 s each on 4 vCPUs (AMD EPYC, Intel Xeon).", "r²SCAN+rVV10 relaxation of the stack in our DFT code, 16 runs (173 atoms): 67 to 237 s each on 16 vCPUs (AMD EPYC, Intel Xeon)."]}